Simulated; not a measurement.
{"formula": "In4GaS6", "space_group": "Cc", "property": "electric field gradients and quadrupole couplings", "method": {"name": "r²SCAN+rVV10", "program": "dft", "known_error": "In our tests on 74 crystals, 83 quadrupole couplings of various elements lay typically 10% from the measured ones, and within 25% four times in five, though small ones can be far off."}, "notes": ["The gradients are for atoms at rest. Vzz is the tensor's principal value of largest size. A coupling is the size of eQVzz/h, for the isotope's tabulated quadrupole moment Q (Stone, IAEA, INDC(NDS)-0833, 2021). A site's number counts its element's sites in the structure's order.", "Spin–orbit coupling is left out, which can move the gradients at and beside In. In our tests it moved some heavy elements' by next to nothing, and Bi's in Bi₂Se₃ by over half."], "caution": "Some of these results are doubtful; see the notes after them.", "values": {"sites": {"In1": {"Vzz_1e21_V_per_m2": -7.57, "asymmetry": 0.39, "isotope": "115In", "quadrupole_coupling_size_MHz": 141, "highest_NQR_line_MHz": 23.3}, "In2": {"Vzz_1e21_V_per_m2": -8.86, "asymmetry": 0.55, "isotope": "115In", "quadrupole_coupling_size_MHz": 165, "highest_NQR_line_MHz": 26.9}, "In3": {"Vzz_1e21_V_per_m2": -12.3, "asymmetry": 0.18, "isotope": "115In", "quadrupole_coupling_size_MHz": 230, "highest_NQR_line_MHz": 38.3}, "In4": {"Vzz_1e21_V_per_m2": -5.98, "asymmetry": 0.93, "isotope": "115In", "quadrupole_coupling_size_MHz": 112, "highest_NQR_line_MHz": 17.2}, "Ga": {"Vzz_1e21_V_per_m2": 2.4, "asymmetry": 0.25, "Vzz_axis": "at 88° to its shortest bond (to S)", "isotope": "69Ga", "quadrupole_coupling_size_MHz": 9.92, "highest_NQR_line_MHz": 5.01}, "S1": {"Vzz_1e21_V_per_m2": 7.7, "asymmetry": 0.63, "isotope": "33S", "quadrupole_coupling_size_MHz": 12.9, "highest_NQR_line_MHz": 6.87}, "S2": {"Vzz_1e21_V_per_m2": -8.2, "asymmetry": 0.22, "isotope": "33S", "quadrupole_coupling_size_MHz": 13.8, "highest_NQR_line_MHz": 6.93}, "S3": {"Vzz_1e21_V_per_m2": -7.23, "asymmetry": 0.95, "isotope": "33S", "quadrupole_coupling_size_MHz": 12.1, "highest_NQR_line_MHz": 6.92}, "S4": {"Vzz_1e21_V_per_m2": -3.73, "asymmetry": 0.63, "isotope": "33S", "quadrupole_coupling_size_MHz": 6.27, "highest_NQR_line_MHz": 3.33}, "S5": {"Vzz_1e21_V_per_m2": -6.78, "asymmetry": 0.11, "isotope": "33S", "quadrupole_coupling_size_MHz": 11.4, "highest_NQR_line_MHz": 5.7}, "S6": {"Vzz_1e21_V_per_m2": -10.9, "asymmetry": 0.33, "isotope": "33S", "quadrupole_coupling_size_MHz": 18.4, "highest_NQR_line_MHz": 9.35}}}, "structure": {"cell": {"a": 12.628, "b": 7.362, "c": 12.495, "beta": 106.43}, "sites": [["In", "4a", 0, 0.0175, 0], ["In", "4a", 0.0157, 0.3882, 0.7347], ["In", "4a", 0.1642, 0.3273, 0.3596], ["In", "4a", 0.3182, 0.4277, 0.6923], ["Ga", "4a", 0.2657, 0.2025, 0.9521], ["S", "4a", 0.1864, 0.4251, 0.0302], ["S", "4a", 0.192, 0.0579, 0.5002], ["S", "4a", 0.2119, 0.1959, 0.7627], ["S", "4a", 0.375, 0.3174, 0.333], ["S", "4a", 0.4517, 0.1898, 0.0125], ["S", "4a", 0.4849, 0.3045, 0.6591]], "relaxed_in": "r²SCAN+rVV10", "starting_structure": "a calculated one from the Alexandria database"}, "ground_state": {"method": "r²SCAN+rVV10", "program": "dft", "energy_above_hull_meV_per_atom": 108, "magnetic_order": "none"}, "notes_on_the_results": {"notes": ["By Löwdin's projections, Ga's p orbital along the axis of Vzz holds 0.56 electrons, and the two across it 0.57 each on average. These counts move charge from anions to cations, so they compare only between sites with like neighbours, and to about 0.03 electron. In our tests an imbalance of under 0.2 electron followed the gradient poorly.", "At In1, In2, In3, In4, S1, S2, S3, S4, S5 and S6, a coarser mesh of k-points may change the gradient by up to a quarter, or by 0.04 × 10²¹ V/m² where it is small.", "Where the asymmetry is near 1, Vzz's sign and axis say little.", "The remaining notes are on the crystal's structure and ground state.", "The ground state's Fermi level lies about 0.7 eV above a gap of about 0.5 eV, with 2 electrons between them for every 22 atoms, and about 0.6 eV below a gap of about 0.6 eV, with 2 holes between them for every 22 atoms."]}, "run_times": {"this_property": ["r²SCAN+rVV10 single point with electric field gradients, 2 runs (22 atoms): 49 s (192 k-points) and 86 s (375 k-points) on 16 vCPUs (AMD EPYC).", "r²SCAN+rVV10 single point (22 atoms, 192 k-points): 69 s on 16 vCPUs (AMD EPYC).", "Together these used 54 vCPU-minutes."]}}